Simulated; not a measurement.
{"material": "amorphous C₅₉H₂₀Si₁₁O₁₀ at 2.711 g/cm³", "nominal_atomic_percent": {"C": 59.0, "H": 20.0, "O": 10.0, "Si": 11.0}, "how_its_cells_were_made": "Learned potentials (NEPs) cooled 6 melts of about 118 atoms (starting temperature 4000 K) at 35 to 140 K/ps, at the stated density. Of several coolings of each, the amorphous one of lowest energy was annealed by the learned potential PET-MAD. The amorphous ones were 5 from NEP89. VASP, in r²SCAN+rVV10 without spin, then relaxed each glass's atoms at 0 K. Springs hindered gas molecules from forming while it was hot, and O from bonding to C or H. The density is an input. So fast a quench leaves far more dangling bonds than a real film has, and the composition may really crystallise or unmix.", "remarks": ["Some of these results are doubtful; see the notes after them."], "cell": "Number 2 of 5. One cell's values scatter about the glass's.", "atoms_in_the_cell": {"C": 67, "H": 22, "O": 11, "Si": 13}, "structure": {"method": "A learned potential's quench, last relaxed in r²SCAN+rVV10 by our DFT code.", "cubic_cell_side_angstrom": 9.428, "positions_angstrom": {"C": [[8.21, 1.35, 9.27], [1.81, 8.02, 8.35], [8.36, 3.43, 5.56], [0.4, 9.31, 3.22], [0.55, 2.06, 3.83], [7.03, 7.99, 2.83], [0.22, 7.87, 0.84], [8.69, 5.32, 7.03], [7.0, 6.65, 0.2], [3.99, 6.13, 1.65], [7.47, 9.05, 6.79], [6.48, 5.1, 5.95], [1.05, 7.98, 3.17], [4.56, 2.41, 3.77], [6.22, 2.23, 6.74], [7.28, 0.22, 9.23], [8.62, 1.89, 1.0], [2.67, 1.0, 3.03], [0.12, 3.96, 5.22], [5.44, 1.16, 7.48], [7.05, 8.4, 5.38], [2.84, 6.55, 2.53], [7.87, 6.63, 6.86], [3.15, 8.5, 7.93], [3.28, 9.34, 6.82], [1.47, 8.22, 0.33], [4.77, 0.24, 5.23], [7.23, 9.09, 3.82], [4.84, 7.34, 1.27], [8.06, 7.13, 2.54], [2.63, 8.97, 5.59], [2.58, 3.33, 2.48], [9.32, 6.46, 4.85], [8.37, 7.97, 7.44], [7.62, 4.21, 6.54], [6.09, 0.61, 3.37], [6.47, 1.98, 5.36], [3.34, 2.18, 3.07], [5.08, 3.67, 3.74], [1.12, 7.3, 4.56], [1.85, 4.1, 3.52], [5.52, 8.25, 5.44], [5.78, 7.35, 0.1], [8.67, 1.59, 4.15], [1.3, 8.42, 5.53], [8.56, 0.27, 3.74], [5.46, 8.31, 8.52], [7.77, 2.32, 4.94], [6.92, 3.19, 7.37], [9.42, 7.61, 2.2], [3.44, 9.14, 3.21], [7.83, 6.96, 5.36], [6.84, 5.93, 4.75], [2.54, 8.36, 1.18], [0.92, 3.33, 4.27], [2.48, 8.05, 2.58], [4.17, 8.9, 8.96], [3.53, 9.17, 4.64], [6.38, 6.11, 7.04], [0.27, 5.32, 5.84], [4.96, 9.22, 2.68], [4.41, 0.63, 6.57], [3.82, 8.28, 0.73], [5.47, 1.34, 4.48], [1.25, 1.02, 3.15], [6.43, 9.41, 7.93], [5.55, 7.84, 2.57]], "H": [[1.3, 5.53, 6.16], [3.56, 5.72, 0.74], [1.94, 6.13, 2.07], [4.9, 0.24, 1.7], [8.46, 1.79, 8.32], [7.04, 6.1, 1.1], [8.02, 0.55, 6.63], [0.67, 9.24, 5.14], [6.23, 5.49, 7.92], [3.19, 3.96, 1.84], [1.83, 2.92, 1.79], [5.97, 3.76, 4.33], [7.02, 3.17, 8.41], [9.16, 5.94, 3.91], [1.74, 6.95, 8.18], [1.32, 4.96, 3.12], [2.63, 4.58, 4.32], [7.32, 5.98, 8.86], [6.61, 0.3, 0.66], [8.31, 1.36, 1.89], [6.51, 1.29, 2.62], [5.57, 4.51, 5.86]], "O": [[2.74, 1.85, 8.91], [0.86, 0.91, 7.19], [5.07, 2.11, 0.69], [4.5, 4.19, 8.66], [9.38, 4.81, 0.54], [2.0, 5.14, 8.48], [8.24, 4.16, 2.72], [2.73, 3.28, 6.82], [0.51, 3.13, 8.1], [3.77, 5.87, 6.76], [6.99, 3.95, 0.46]], "Si": [[5.23, 6.89, 4.24], [4.86, 7.21, 6.99], [1.75, 2.19, 7.65], [5.15, 4.86, 2.38], [4.29, 1.33, 8.93], [5.39, 3.69, 0.53], [0.42, 4.7, 8.42], [7.29, 5.46, 3.04], [3.29, 4.59, 7.64], [2.92, 6.31, 4.35], [8.18, 8.03, 9.27], [8.42, 3.66, 1.19], [0.63, 8.68, 7.16]]}}, "density": {"method": "It's an input.", "g_per_cm3": 2.71}, "pressure": {"method": "The static pressure at that density, in r²SCAN+rVV10 by our DFT code.", "known_error": "It was within 1.5 GPa of VASP's in 19 films. It depends on the quench, and isn't a prediction of a deposited film's stress.", "caution": "Some of these results are doubtful; see the notes after them.", "gpa": 13.7, "notes_on_the_results": {"caution": ["At this density the quenched network is strongly compressed, so the values below aren't those of a film that is free of stress."]}}, "thermal_conductivity": {"method": "Calculated by the harmonic theory of Allen and Feldman, in r²SCAN+rVV10 without spin, by our plane-wave PAW DFT code. That relaxed the cell's atoms again at its volume, to 0.003 eV/Å, and found its force constants by perturbation theory, at 500 eV and the k-point (¼, ¼, ¼). They were interpolated to 4×4×4 wavevectors. The long-ranged forces of the Born charges are left out in this cell, where the filled and empty levels at that k-point, which may be a defect's, lie within 0.5 eV, and the levels there are smeared by 0.05 eV. A mode's diffusivity sums its couplings to the others by the heat flux, and we gave that sum's delta function a Gaussian's standard deviation of 2.5 meV, which is four spacings of the lower half of the modes. The modes have Bose–Einstein statistics, and the structure is frozen at every temperature. Anharmonicity, the long free paths of sound waves, any electrons' heat and a film's interfaces are left out.", "known_error": "It failed its check, and can read far too low. For 17 films of silicon nitride, silicon and carbon at room temperature, it gave a median 0.7 of the measured value, and 0.4 to 1.0 for eight in ten. It told them apart no better than one constant does. Hydrogenated silicon came out at a third of the measured value, and a bulk diamond-like carbon at under a tenth. Three carbon films read 0.8 to 1.5 at room temperature, and 0.4 to 0.9 at 100 K.", "cautions": ["Some of these results are doubtful; see the notes after them."], "at_300_k_w_per_m_k": 1.24, "along_x_y_and_z_at_300_k_w_per_m_k": [1.5, 1.21, 0.996], "by_temperature_w_per_m_k": {"100 K": 0.396, "150 K": 0.659, "200 K": 0.888, "250 K": 1.08, "300 K": 1.24, "400 K": 1.46, "500 K": 1.61, "600 K": 1.71}, "notes_on_the_results": {"cautions": ["In this cell, halving or doubling the Gaussian changes the value at 100 K by 14%."]}}, "notes_on_the_results": {"remarks": ["1 of the 6 melts ended with crystallites or stacked layers, and is left out."]}, "run_times": ["r²SCAN+rVV10 relaxation, perturbation theory and Allen–Feldman sums in our DFT code (113 atoms): 381 s on 16 vCPUs (AMD EPYC)."]}